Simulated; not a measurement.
{"series": "Guests put into the same voids of amorphous Ru₅₀Zr₅₀, in which only the guest changes", "guest": "Li", "host": "amorphous Ru₅₀Zr₅₀", "what": "One extra Li atom, put in turn into each cell's roomiest void and the roomiest that lies 4.5 Å or more from that, and the lowest way that was found out of the place in which it comes to rest. That can be the site of a host atom, which it has pushed away. These are single hops, often uphill or with neighbours moving too, and not a path across the film.", "method": "Plane-wave PAW DFT in our DFT code, in neutral cells at the host's own lattice, with a Gaussian smearing of 0.1 eV and no vibrational terms. r²SCAN relaxed the atoms to about 0.025 eV/Å, and ran climbing-image elastic bands to 0.06, at the one k-point (¼, ¼, ¼) and without the program's default test that a top has only one unstable direction. Its energies are single points with a search for lower electronic states, on a shifted 2×2×2 mesh, with a smooth cutoff centred on 510 eV, and are extrapolated to no smearing. PBEsol and RPBE have the same structures, scaled to the host's volume in that functional, with no relaxation or search of their own, so a very low barrier can come out negative. They start from r²SCAN's state, or for a foreign guest from V to Ni afresh, with a moment on it.", "search": "The learned potential PET-MAD-S 1.6 let the guest fall, up to six times, to any lower state that it found within 2 Å or behind a barrier under 0.3 eV. It then pulled it in up to 16 directions until it rested in a well 2 Å or more away, and relaxed up to six of those paths. r²SCAN ran up to four of the lowest. From r²SCAN's start, another learned potential then made bands to up to 32 points around the guest, and r²SCAN ran up to three of the lowest. Where r²SCAN met a lower start, both searches proposed again from there, for up to six rounds in all. r²SCAN's lowest band from the last start that moves the guest 1.8 Å or more is given, with any that ends in a well preferred.", "definitions": "The solution energy is the cell's with the guest, less the host's and that of an atom of the guest's element. Where the host relaxed to a lower state once the guest was taken out, that state is the reference (host_settled_by_eV). The barrier is the path's top over its start, and the top over the element is the sum of those two. Any settling of the glass along the path counts in its top and end. An element's reference is its crystal, relaxed in each functional: body-centred cubic Li. A rate is (kT/h) exp(−barrier/kT), with that prefactor assumed, for a guest that is already at the start. It ignores the hop back, and so is no rate of diffusion. Neighbours lie within 0.45 Å of the sum of the two covalent radii. Charges and volumes are Bader's, and are null where the program warned of unstable basins at or beside the guest, and for Be, whose charges proved erratic. Moments are Hirshfeld's, and in a host that is otherwise no magnet a small one on the cell alone may be an artefact. atoms_near lists those within 3.6 Å of the guest, by their x, y and z from it in Å. band is at the one k-point, and gives each image's distance of the guest from its start in Å, and its energy in eV. Of the other bands, an unfinished one was usually stopped as too high, so its top is no saddle, and one to no well ends under 0.05 eV below its top. band's_warnings are the program's own codes. estimated_change_at_a_relaxed_volume_eV comes from the pressures and the bulk modulus, and isn't included in any value.", "lab_check": "This missed its check. In 16 scored cases in glasses of metals alone, the main method's mean barrier was on average 48% from the measured activation energy of diffusion (Hahn et al., 1987; Dörner and Mehrer, 1991; Sharma et al., 1994; Faupel et al., 2003; Rigoni et al., 2024), and too low in all, where our mark was 20%. So these single hops' barriers and rates shouldn't be taken for those of long-range diffusion. Changes between guests in one glass were off by a mean of 0.18 eV, or 65% of their measured size, and 8 of the 8 over 0.3 eV had the right sign. Ag's mean barrier in CuZr was 32% over a doubtful measurement that we had set aside beforehand. No solution energy was checked.", "known_errors": "Sites differ, so in nitrides and carbides a case's mean solution energy has a standard error of about 0.24 eV (34% of its typical size), and its mean barrier one of 0.23 eV (18%). In other hosts those are 0.16 eV (26%) and 0.18 eV (16%). A missed path leaves a barrier too high, and a missed site leaves a solution energy too high and usually its barrier too low. A settling of the glass that no run exposed counts as binding, and leaves a solution energy too low. The later rounds of the search lowered the first round's top by over 0.1 eV in 161 of 791 voids. In 5% of hops the motion across the top is chiefly the host's, so the barrier of the guest's own step may differ. In 15 cases, a search twice as hard from another seed moved 90 solution energies by a mean of 0.24 eV (31% of their mean size): 22 down and 14 up by over 0.1 eV, and at worst by 2.0. It moved 88 barriers by a mean of 0.29 eV (22% of their mean size): 22 down and 24 up by over 0.1 eV, and at worst by 2.5. It moved those 15 cases' mean barriers by a mean of 0.16 eV (12% of their mean size). Going from the one k-point to the mesh moved 1309 barriers of voids and vacancies by a mean of 0.05 eV (5% of their mean size), and a 3×3×3 mesh then moved 16 voids' barriers by a mean of 0.02 eV (1% of their mean size). VASP's r²SCAN, on the same structures, differed from 23 barriers by a mean of 0.005 eV (0.5% of their mean size). The test of a top's order left 13 voids' barriers unchanged, 12 of them in metallic glasses. Three more, in trial cells of nitrides, gave no comparison, as the repeat found a lower start. No larger cell was tried.", "the_host": {"cells": "3 periodic cells with no surface, chosen from four or five for a low energy and no strong Bragg peak, though so small a cell can be partly ordered or demixed. Learned potentials quenched them from the melt (NEP89, under 1 GPa, at about 7 and 30 K/ps; PET-MAD-S 1.6 at about 50 K/ps). The learned PET-MAD-S 1.6 annealed each briefly and kept whichever of 570 or more local disturbances, swaps of unlike atoms among them, lowered it, and r²SCAN relaxed it to about zero stress. Such a glass can still settle further, and a deposited film can be more porous, less pure or crystalline.", "atoms_in_a_cell": {"Ru": 50, "Zr": 50}, "in_r²SCAN_without_spin": {"density_g_cm3": 8.82, "one_cell's_rough_bulk_modulus_GPa": 170, "states_at_the_Fermi_level_per_eV_and_atom": 0.71}}, "over_the_voids": {"solution_energy_eV": {"count": 6, "mean": {"PBEsol": 0.47, "RPBE": 0.47}, "r²SCAN's_standard_error": 0.07, "methods'_agreement_beyond_0.05_eV": {"on_each_member's_sign": {"agree": 6, "disagree": 0}, "on_each_pair's_order": {"agree": 13, "disagree": 1, "too_close_to_tell": 1}}}, "barrier_eV": {"count": 6, "mean": {"r²SCAN": 0.88, "PBEsol": 0.88, "RPBE": 0.84}, "r²SCAN's_range": [0.49], "r²SCAN's_standard_error": 0.18, "methods'_agreement_beyond_0.05_eV": {"on_each_member's_sign": {"agree": 6, "disagree": 0}, "on_each_pair's_order": {"agree": 12, "disagree": 0, "too_close_to_tell": 3}}}, "top_over_the_element_eV": {"count": 6, "mean": {"r²SCAN": 1.41, "PBEsol": 1.35, "RPBE": 1.31}, "r²SCAN's_standard_error": 0.2, "methods'_agreement_beyond_0.05_eV": {"on_each_member's_sign": {"agree": 6, "disagree": 0}, "on_each_pair's_order": {"agree": 13, "disagree": 0, "too_close_to_tell": 2}}}}, "voids": [{"cell": 1, "took_the_site_of_a_host_atom": "Ru", "solution_energy_eV": {"PBEsol": 0.14, "RPBE": 0.2}, "barrier_eV": {"r²SCAN": 1.01, "PBEsol": 1.09, "RPBE": 0.99}, "top_over_the_element_eV": {"r²SCAN": 1.34, "PBEsol": 1.23, "RPBE": 1.18}, "end_over_start_eV": {"r²SCAN": 0.88, "PBEsol": 0.99, "RPBE": 0.92}, "log10_of_the_hop's_rate_per_s": {"100 °C": {"r²SCAN": -0.7, "PBEsol": -1.8, "RPBE": -0.5, "spread": 1.3}, "400 °C": {"r²SCAN": 5.6, "PBEsol": 5.0, "RPBE": 5.7, "spread": 0.7}}, "in_r²SCAN": {"start's_distance_from_the_void_Å": 1.7, "at_the_start": {"neighbours": {"Ru": {"count": 4, "shortest_Å": 2.55, "mean_Å": 2.75}, "Zr": {"count": 6, "shortest_Å": 2.9, "mean_Å": 2.95}}, "charge_e": 0.83, "volume_Å³": 3.3, "moment_μB": 0.0, "atoms_near": "Ru -0.17 -2.41 0.83; Ru -2.30 0.87 -1.10; Ru 1.68 -0.86 2.16; Ru -0.65 2.80 0.20; Zr 0.86 2.08 -1.82; Zr 0.69 1.65 2.34; Zr -2.60 0.10 1.39; Zr -1.96 -2.03 -0.93; Zr 1.02 -2.15 -1.79; Zr 2.90 0.68 0.01; Ru 2.65 -2.18 0.20"}, "host_atoms_displaced_over_1_Å_at_the_start": {"Ru": 1}, "rise_in_the_cell's_pressure_on_insertion_GPa": 1.19, "estimated_change_at_a_relaxed_volume_eV": {"solution_energy": -0.05, "barrier": -0.04}, "at_the_top": {"neighbours": {"Ru": {"count": 4, "shortest_Å": 2.56, "mean_Å": 2.74}, "Zr": {"count": 5, "shortest_Å": 2.69, "mean_Å": 2.93}}, "charge_e": 0.82, "volume_Å³": 3.4, "moment_μB": 0.0}, "moving_most_across_the_top": "the guest", "at_the_end": {"neighbours": {"Ru": {"count": 6, "shortest_Å": 2.59, "mean_Å": 2.81}, "Zr": {"count": 4, "shortest_Å": 2.66, "mean_Å": 2.75}}, "charge_e": 0.82, "volume_Å³": 3.2, "moment_μB": 0.0}, "jump_Å": 2.57, "neighbours_left_behind": 6, "other_atoms_that_moved_over_1_Å": ["Zr 1.6", "Ru 1.5"], "band": [[0.0, 0.0], [0.1, 0.07], [0.1, 0.43], [0.1, 0.48], [0.3, 0.58], [0.6, 0.71], [1.1, 0.94], [1.7, 1.06], [2.2, 1.01], [2.6, 0.96]], "other_bands'_tops_eV": ["1.74 (unfinished)", "2.40 (unfinished)", "2.90 (unfinished)"], "moved_with_spin": false, "rise_in_the_cell's_pressure_from_start_to_top_GPa": 0.41}}, {"cell": 1, "solution_energy_eV": {"r²SCAN": 0.65, "PBEsol": 0.55, "RPBE": 0.58}, "barrier_eV": {"r²SCAN": 0.49, "PBEsol": 0.63}, "top_over_the_element_eV": {"r²SCAN": 1.14, "PBEsol": 1.18, "RPBE": 1.09}, "end_over_start_eV": {"r²SCAN": 0.02, "PBEsol": 0.07, "RPBE": 0.03}, "log10_of_the_hop's_rate_per_s": {"100 °C": {"r²SCAN": 6.3, "PBEsol": 4.4, "RPBE": 5.9, "spread": 1.9}, "400 °C": {"r²SCAN": 9.5, "PBEsol": 8.4, "RPBE": 9.3, "spread": 1.1}}, "in_r²SCAN": {"start's_distance_from_the_void_Å": 0.7, "at_the_start": {"neighbours": {"Ru": {"count": 4, "shortest_Å": 2.57, "mean_Å": 2.79}, "Zr": {"count": 6, "shortest_Å": 2.62, "mean_Å": 2.79}}, "charge_e": 0.8, "volume_Å³": 3.0, "moment_μB": 0.0, "atoms_near": "Ru -0.40 -2.38 -0.89; Ru 0.03 1.01 2.41; Zr -0.31 2.59 0.14; Zr 2.41 0.65 0.88; Zr -1.40 -1.43 1.74; Zr 1.09 -0.62 -2.37; Zr -2.26 -0.48 -1.48; Ru -0.71 1.65 -2.31; Ru 1.97 1.76 -1.49; Zr 1.97 -2.68 0.78"}, "host_atoms_displaced_over_1_Å_at_the_start": {}, "rise_in_the_cell's_pressure_on_insertion_GPa": 1.04, "estimated_change_at_a_relaxed_volume_eV": {"solution_energy": -0.04, "barrier": -0.02}, "at_the_top": {"neighbours": {"Ru": {"count": 3, "shortest_Å": 2.27, "mean_Å": 2.68}, "Zr": {"count": 6, "shortest_Å": 2.63, "mean_Å": 2.91}}, "charge_e": 0.81, "volume_Å³": 3.1, "moment_μB": 0.0, "atoms_near": "Ru -1.33 -1.03 -1.53; Zr -2.22 -0.16 1.40; Zr 2.24 -1.23 0.79; Zr 1.56 2.17 0.18; Ru 1.55 -1.45 -1.90; Ru -0.71 2.32 1.64; Zr 0.25 0.96 -2.88; Zr 0.72 0.51 2.96; Zr -2.75 1.16 -1.53; Ru 0.55 -2.43 2.29"}, "moving_most_across_the_top": "the guest", "at_the_end": {"neighbours": {"Ru": {"count": 5, "shortest_Å": 2.36, "mean_Å": 2.68}, "Zr": {"count": 5, "shortest_Å": 2.64, "mean_Å": 2.88}}, "charge_e": 0.82, "volume_Å³": 3.0, "moment_μB": 0.0}, "jump_Å": 4.3, "neighbours_left_behind": 7, "other_atoms_that_moved_over_1_Å": ["Zr 1.3"], "band": [[0.0, 0.0], [0.1, 0.07], [0.2, 0.12], [0.8, 0.33], [1.7, 0.54], [2.5, 0.39], [3.0, 0.26], [3.3, 0.28], [3.8, 0.2], [4.3, 0.11]], "other_bands'_tops_eV": ["0.59", "1.32", "1.13 (unfinished)", "1.27 (unfinished)"], "moved_with_spin": false, "rise_in_the_cell's_pressure_from_start_to_top_GPa": 0.28}}, {"cell": 2, "end_over_start_eV": {"PBEsol": 0.58, "RPBE": 0.6}, "log10_of_the_hop's_rate_per_s": {"100 °C": {"r²SCAN": 3.5, "PBEsol": 4.9, "RPBE": 4.2, "spread": 1.4}, "400 °C": {"r²SCAN": 7.9, "PBEsol": 8.7, "RPBE": 8.4, "spread": 0.8}}, "in_r²SCAN": {"start's_distance_from_the_void_Å": 1.2, "at_the_start": {"neighbours": {"Ru": {"count": 4, "shortest_Å": 2.36, "mean_Å": 2.7}, "Zr": {"count": 6, "shortest_Å": 2.62, "mean_Å": 2.96}}, "charge_e": 0.81, "volume_Å³": 3.1, "moment_μB": 0.0}, "host_atoms_displaced_over_1_Å_at_the_start": {"Zr": 1}, "rise_in_the_cell's_pressure_on_insertion_GPa": 1.38, "estimated_change_at_a_relaxed_volume_eV": {"solution_energy": -0.06, "barrier": 0.01}, "at_the_top": {"neighbours": {"Ru": {"count": 3, "shortest_Å": 2.5, "mean_Å": 2.78}, "Zr": {"count": 6, "shortest_Å": 2.49, "mean_Å": 2.82}}, "charge_e": 0.81, "volume_Å³": 3.1, "moment_μB": 0.0}, "moving_most_across_the_top": "Ru, 7.6 Å from the guest", "at_the_end": {"neighbours": {"Ru": {"count": 3, "shortest_Å": 2.51, "mean_Å": 2.7}, "Zr": {"count": 7, "shortest_Å": 2.56, "mean_Å": 2.92}}, "charge_e": 0.81, "volume_Å³": 3.1, "moment_μB": 0.0}, "jump_Å": 3.47, "neighbours_left_behind": 6, "other_atoms_that_moved_over_1_Å": ["Zr 1.0"], "band": [[0.0, 0.0], [0.1, 0.07], [0.8, 0.52], [1.3, 0.68], [2.0, 0.69], [2.9, 0.73], [3.2, 0.77], [3.3, 0.69], [3.5, 0.64]], "other_bands'_tops_eV": ["1.47", "1.75", "1.00 (unfinished)", "1.20 (unfinished)", "2.04 (unfinished)"], "moved_with_spin": false, "rise_in_the_cell's_pressure_from_start_to_top_GPa": -0.06}}, {"cell": 2, "took_the_site_of_a_host_atom": "Zr", "solution_energy_eV": {"r²SCAN": 0.66, "PBEsol": 0.67, "RPBE": 0.55}, "end_over_start_eV": {"PBEsol": 0.21, "RPBE": 0.21}, "log10_of_the_hop's_rate_per_s": {"100 °C": {"r²SCAN": -10.0, "PBEsol": -9.6, "RPBE": -8.7, "spread": 1.3}, "400 °C": {"r²SCAN": 0.5, "PBEsol": 0.7, "RPBE": 1.2, "spread": 0.7}}, "in_r²SCAN": {"start's_distance_from_the_void_Å": 1.8, "at_the_start": {"neighbours": {"Ru": {"count": 4, "shortest_Å": 2.95, "mean_Å": 3.03}, "Zr": {"count": 6, "shortest_Å": 2.76, "mean_Å": 2.97}}, "charge_e": 0.84, "volume_Å³": 3.5, "moment_μB": 0.0}, "host_atoms_displaced_over_1_Å_at_the_start": {"Ru": 1, "Zr": 2}, "rise_in_the_cell's_pressure_on_insertion_GPa": 1.5, "estimated_change_at_a_relaxed_volume_eV": {"solution_energy": -0.08, "barrier": -0.02}, "at_the_top": {"neighbours": {"Ru": {"count": 4, "shortest_Å": 2.23, "mean_Å": 2.54}, "Zr": {"count": 5, "shortest_Å": 2.55, "mean_Å": 2.83}}, "charge_e": 0.79, "volume_Å³": 2.8, "moment_μB": 0.0, "atoms_near": "Ru -0.29 2.20 -0.22; Ru -1.53 0.46 1.77; Ru -0.80 -2.08 1.18; Zr 1.92 -1.26 1.11; Zr 1.76 0.64 -1.91; Zr -0.17 -2.31 -1.40; Zr -2.74 0.42 -0.37; Ru 2.28 1.92 0.56; Zr 0.23 2.30 2.51"}, "moving_most_across_the_top": "the guest", "at_the_end": {"neighbours": {"Ru": {"count": 5, "shortest_Å": 2.54, "mean_Å": 2.74}, "Zr": {"count": 5, "shortest_Å": 2.73, "mean_Å": 2.88}}, "charge_e": 0.82, "volume_Å³": 3.2, "moment_μB": 0.0}, "jump_Å": 3.4, "neighbours_left_behind": 7, "other_atoms_that_moved_over_1_Å": ["Zr 2.6", "Zr 2.4"], "band": [[0.0, 0.0], [0.2, 0.17], [0.5, 0.83], [0.9, 1.18], [1.9, 1.69], [2.6, 1.39], [2.8, 1.34], [2.8, 1.16], [3.0, 0.92], [3.2, 0.4], [3.4, 0.29]], "other_bands'_tops_eV": ["1.74", "1.90", "2.33", "2.34 (unfinished)", "2.59 (unfinished)"], "moved_with_spin": false, "rise_in_the_cell's_pressure_from_start_to_top_GPa": 0.21}}, {"cell": 3, "log10_of_the_hop's_rate_per_s": {"100 °C": {"r²SCAN": 5.9, "PBEsol": 5.2, "RPBE": 5.5, "spread": 0.7}, "400 °C": {"r²SCAN": 9.3, "PBEsol": 8.9, "RPBE": 9.0, "spread": 0.4}}, "in_r²SCAN": {"start's_distance_from_the_void_Å": 0.4, "at_the_start": {"neighbours": {"Ru": {"count": 4, "shortest_Å": 2.39, "mean_Å": 2.52}, "Zr": {"count": 6, "shortest_Å": 2.63, "mean_Å": 2.81}}, "charge_e": 0.8, "volume_Å³": 2.7, "moment_μB": 0.0}, "host_atoms_displaced_over_1_Å_at_the_start": {"Ru": 3}, "rise_in_the_cell's_pressure_on_insertion_GPa": 0.51, "estimated_change_at_a_relaxed_volume_eV": {"solution_energy": -0.01, "barrier": 0.0}, "at_the_top": {"neighbours": {"Ru": {"count": 3, "shortest_Å": 2.39, "mean_Å": 2.57}, "Zr": {"count": 5, "shortest_Å": 2.47, "mean_Å": 2.71}}, "charge_e": 0.8, "volume_Å³": 3.0, "moment_μB": 0.0}, "moving_most_across_the_top": "the guest", "at_the_end": {"neighbours": {"Ru": {"count": 4, "shortest_Å": 2.68, "mean_Å": 2.86}, "Zr": {"count": 6, "shortest_Å": 2.51, "mean_Å": 2.88}}, "charge_e": 0.81, "volume_Å³": 3.1, "moment_μB": 0.0}, "jump_Å": 2.24, "neighbours_left_behind": 4, "other_atoms_that_moved_over_1_Å": ["Ru 1.4", "Zr 1.2", "Zr 1.0"], "band": [[0.0, 0.0], [0.1, 0.1], [0.1, 0.35], [0.2, 0.4], [0.9, 0.56], [1.6, 0.46], [2.2, 0.39]], "other_bands'_tops_eV": ["0.89", "1.02 (unfinished)", "1.03 (unfinished)", "1.18 (unfinished)", "1.19 (unfinished)", "1.27 (unfinished)"], "moved_with_spin": false, "rise_in_the_cell's_pressure_from_start_to_top_GPa": 0.1}}, {"cell": 3, "solution_energy_eV": {"r²SCAN": 0.38, "PBEsol": 0.37, "RPBE": 0.39}, "end_over_start_eV": {"PBEsol": 0.15, "RPBE": 0.15}, "log10_of_the_hop's_rate_per_s": {"100 °C": {"r²SCAN": 1.2, "PBEsol": 2.6, "RPBE": 2.6, "spread": 1.4}, "400 °C": {"r²SCAN": 6.7, "PBEsol": 7.5, "RPBE": 7.5, "spread": 0.8}}, "in_r²SCAN": {"start's_distance_from_the_void_Å": 0.5, "at_the_start": {"neighbours": {"Ru": {"count": 2, "shortest_Å": 2.4, "mean_Å": 2.43}, "Zr": {"count": 6, "shortest_Å": 2.63, "mean_Å": 2.86}}, "charge_e": 0.81, "volume_Å³": 3.1, "moment_μB": 0.0}, "host_atoms_displaced_over_1_Å_at_the_start": {}, "rise_in_the_cell's_pressure_on_insertion_GPa": 0.93, "estimated_change_at_a_relaxed_volume_eV": {"solution_energy": -0.03, "barrier": -0.01}, "at_the_top": {"neighbours": {"Ru": {"count": 4, "shortest_Å": 2.54, "mean_Å": 2.79}, "Zr": {"count": 5, "shortest_Å": 2.52, "mean_Å": 2.81}}, "charge_e": 0.81, "volume_Å³": 3.2, "moment_μB": 0.0}, "moving_most_across_the_top": "the guest", "at_the_end": {"neighbours": {"Ru": {"count": 3, "shortest_Å": 2.39, "mean_Å": 2.47}, "Zr": {"count": 5, "shortest_Å": 2.49, "mean_Å": 2.81}}, "charge_e": 0.8, "volume_Å³": 3.0, "moment_μB": 0.0}, "jump_Å": 4.12, "neighbours_left_behind": 7, "other_atoms_that_moved_over_1_Å": ["Zr 1.1"], "band": [[0.0, 0.0], [0.3, 0.11], [0.9, 0.32], [1.7, 0.78], [2.2, 0.89], [2.8, 0.78], [3.2, 0.65], [3.5, 0.57], [3.7, 0.43], [3.9, 0.2], [4.1, 0.13]], "other_bands'_tops_eV": ["0.89", "1.86", "1.84 (unfinished)", "2.27 (unfinished)"], "moved_with_spin": false, "rise_in_the_cell's_pressure_from_start_to_top_GPa": 0.09}}], "run_times": ["a search for paths on the learned potential PET-MAD-S 1.6 (101 atoms): 3,025 s on 16 vCPUs (AMD EPYC).", "r²SCAN relaxations and elastic bands in our DFT code, for a guest in a void, 13 runs (101 atoms): 38 to 221 s each on one H100.", "searches for saddles and their ends with a learned potential, and not DFT, 6 runs (101 atoms): 30 to 66 s each on one shared H100.", "searches for lower electronic states, and single points in r²SCAN, PBEsol and RPBE, in our DFT code, 7 runs (100 to 101 atoms): 48 to 126 s each on one H100.", "a search for paths on the learned potential PET-MAD-S 1.6 (101 atoms): 2,078 s on 4 vCPUs (AMD EPYC).", "r²SCAN relaxation of an element's crystal in our DFT code (1 atoms): 8 s on 8 vCPUs (AMD EPYC).", "PBEsol relaxation of an element's crystal in our DFT code (1 atoms): 7 s on 8 vCPUs (AMD EPYC).", "RPBE relaxation of an element's crystal in our DFT code (1 atoms): 6 s on 8 vCPUs (AMD EPYC).", "searches for lower electronic states, and single points in r²SCAN, PBEsol and RPBE, in our DFT code, 2 runs (100 atoms): 42 to 43 s each on one H200."]}